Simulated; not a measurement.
{"series": "Loss of Cl from GeClₙMe₄₋ₙ as a radical, in the gas", "what_changes": "the number of Cl ligands, n", "about": "These values are gathered from the members' own records, and the series may have further members that aren't given here. A pair of members is compared in the methods that have both. The methods disagree on it if two put it in opposite orders, each by more than any stated margin, and it's otherwise too close to tell if one is within that margin. Signs are counted likewise. A percentage is null where the mean size is within the margin. Agreement between methods doesn't show that they're right.", "quantities": [{"quantity": "the reaction's enthalpy at 298 K, in kJ/mol", "methods_and_checks": ["Single points, in Gaussian bases, on PBE0-D3(BJ) structures, with shared vibrational and spin–orbit terms. CCSD(T) is in a triple-zeta basis, with MP2's correction to quadruple zeta. A member may never have been made. The check that follows covers only the members that are marked as within it. On 36 measured main-group bond enthalpies (nearly all to H, halogens or alkyls, and none of them to Ga or In), ωB97M-V is off by a mean of 10 kJ/mol (3.1%), and passes the marks that were set beforehand."], "members": [{"member": "GeMe3Cl", "note": "It's within the check.", "ωB97M-V": 437.9, "PBE0-D3(BJ)": 433.1, "r²SCAN-D4": 432.1, "ωB97M(2)": 439.9, "CCSD(T)": 433.8}, {"member": "GeMe2Cl2", "note": "It's within the check.", "ωB97M-V": 416.3, "PBE0-D3(BJ)": 412.3, "r²SCAN-D4": 410.8, "ωB97M(2)": 420.3, "CCSD(T)": 415.1}, {"member": "GeMeCl3", "note": "It's within the check.", "ωB97M-V": 391.0, "PBE0-D3(BJ)": 387.0, "r²SCAN-D4": 384.4, "ωB97M(2)": 396.9, "CCSD(T)": 392.6}, {"member": "GeCl4", "note": "It's within the check.", "ωB97M-V": 367.5, "PBE0-D3(BJ)": 362.4, "r²SCAN-D4": 359.3, "ωB97M(2)": 374.8, "CCSD(T)": 371.3}], "agreement": {"margin": 4.0, "all methods": {"on_each_member's_sign": {"agree": 4, "disagree": 0}, "on_each_pair's_order": {"agree": 6, "disagree": 0}}, "PBE0-D3(BJ) against ωB97M-V": {"on_each_member's_sign": {"agree": 4, "disagree": 0}, "on_each_pair's_order": {"agree": 6, "disagree": 0}, "mean_difference": -4.47, "mean_absolute_difference_as_percent_of_the_mean_size": 1.1, "mean_absolute_difference_in_changes_between_members_as_percent_of_their_mean_size": 1.7}, "r²SCAN-D4 against ωB97M-V": {"on_each_member's_sign": {"agree": 4, "disagree": 0}, "on_each_pair's_order": {"agree": 6, "disagree": 0}, "mean_difference": -6.52, "mean_absolute_difference_as_percent_of_the_mean_size": 1.6, "mean_absolute_difference_in_changes_between_members_as_percent_of_their_mean_size": 3.8}, "ωB97M(2) against ωB97M-V": {"on_each_member's_sign": {"agree": 4, "disagree": 0}, "on_each_pair's_order": {"agree": 6, "disagree": 0}, "mean_difference": 4.8, "mean_absolute_difference_as_percent_of_the_mean_size": 1.2, "mean_absolute_difference_in_changes_between_members_as_percent_of_their_mean_size": 7.5}, "CCSD(T) against ωB97M-V": {"on_each_member's_sign": {"agree": 4, "disagree": 0}, "on_each_pair's_order": {"agree": 6, "disagree": 0}, "mean_difference": 0.025, "mean_absolute_difference_as_percent_of_the_mean_size": 0.7, "mean_absolute_difference_in_changes_between_members_as_percent_of_their_mean_size": 11.2}}}, {"quantity": "the length of the bond that breaks, in Å", "methods_and_checks": ["Relaxed in PBE0-D3(BJ), in the DFT code. On 33 measured gas-phase bond lengths, PBE0-D3(BJ) is off by a mean of 0.009 Å (0.5%), and passes the marks that were set beforehand."], "members": [{"member": "GeMe3Cl", "PBE0-D3(BJ)": 2.183}, {"member": "GeMe2Cl2", "PBE0-D3(BJ)": 2.157}, {"member": "GeMeCl3", "PBE0-D3(BJ)": 2.133}, {"member": "GeCl4", "PBE0-D3(BJ)": 2.113}]}]}